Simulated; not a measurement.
{"formula": "Na2PrHoS4", "space_group": "P2/m", "property": "refractive index and optical absorption", "method": {"name": "r²SCAN by independent particles, moved to HSE06's gap, without excitons, local fields, phonons or spin–orbit coupling", "program": "our DFT code", "known_error": "We have no test with 4f electrons held in the core, and in our tests on 54 other crystals with direct gaps over 1.2 eV, it missed the refractive index measured below the gap by 3% on average."}, "notes": ["The 4f electrons of Pr and Ho are held in the core, so every transition from or to them is missing, and the real crystal can absorb light below these onsets.", "The onsets share the error of HSE06's gap. In our tests on six semiconductors with 4f electrons in the core, HSE06's gap was narrower than the measured one, mostly an edge of absorption, by 0.35 eV on average and by up to 0.6.", "The remaining notes are on the crystal's structure and ground state.", "Pr and Ho are calculated as trivalent, with their 4f electrons held in the core, so those moments and levels are left out. Their PAW files are pslibrary's, regenerated with an added f projector that was set by agreement with VASP.", "The gap in r²SCAN is usually too narrow, but the 4f levels that are left out, above all Pr's and Tb's, can really lie inside a wide gap, and make the real one narrower still."], "structure": {"cell": {"a": 7.03, "b": 4.054, "c": 7.039, "beta": 109.44}, "sites": [["Na", "1a", 0, 0, 0], ["Na", "1e", 0.5, 0.5, 0], ["Pr", "1f", 0, 0.5, 0.5], ["Ho", "1g", 0.5, 0, 0.5], ["S", "2m", 0.2562, 0, 0.7345], ["S", "2n", 0.2673, 0.5, 0.2708]], "relaxed_in": "r²SCAN", "starting_structure": "a calculated one from the Alexandria database"}, "values": {"refractive_index_at_long_wavelengths": 2.23, "electronic_permittivity": 4.98, "refractive_index_at_589_nm": 2.35, "refractive_index_at_589_nm_by_polarisation": {"perpendicular to the ab plane": 2.24, "along b": 2.39, "along a": 2.4}, "birefringence_at_long_wavelengths": 0.126, "birefringence_at_589_nm": 0.157, "abbe_number": 14, "onset_of_direct_absorption_at_1_per_μm_eV": 3.66, "onset_above_band_gap_eV": 0.58, "onset_of_direct_absorption_at_10_per_μm_eV": 3.82, "direct_absorption_at_589_nm_per_μm": 0, "efficiency_of_an_ideal_solar_cell_0.5_μm_thick_by_direct_absorption_percent": 1.1}, "ground_state": {"method": "r²SCAN", "program": "our DFT code", "energy_above_hull_meV_per_atom": 11, "magnetic_order_without_4f_moments": "none"}, "notes_on_the_results": {"notes": ["Every transition is moved up by 0.54 eV, which makes the least direct gap 3.09 eV, as in HSE06. That is also its band gap, to within 0.02 eV.", "The transition across r²SCAN's least direct gap, at Γ, is weak: its Kane energy 2|p|²/m is 0.08 eV, as a mean over polarisations. That is summed over the 2 transitions within about 0.03 eV of the lowest. The first transition at that point whose mean Kane energy is 1 eV or more lies 0.73 eV higher.", "Direct absorption that is under 1 per μm, but can still matter in a thick piece, begins at the least direct gap of 3.09 eV.", "Some polarisation reaches 1 per μm at 3.62 eV, and at 3.74 eV all of them do, a spread of 0.12 eV. The first polarisation lies along b and the last at 3° from c, 90° apart.", "Up to 10 eV, the mean ε₂, smoothed by 0.1 eV, has peaks of 7.1 at 4.5 eV and 9.8 at 7.1 eV.", "Sunlight (AM1.5G) offers 1.5 mA/cm² above the band gap of 3.08 eV, of which a film 500 nm thick on a mirror, with no reflection at its front, absorbs 0.5. With only the radiative loss of a perfect absorber with that gap, a film's efficiency would be 1.1%."]}, "run_times": {"this_property": ["Our DFT code, HSE06 single point with band energies (8 atoms, 54 k-points, bands at 6 k-points): 46 s on 16 vCPUs (AMD EPYC).", "Our DFT code, r²SCAN single point with independent-particle optics (8 atoms, 96 k-points, 24-point k-mesh for the optics, 78 bands, k·p interpolation between the k-points): 63 s on 4 vCPUs (Intel Xeon).", "Our DFT code, r²SCAN single point with independent-particle optics (8 atoms, 96 k-points, 1 k-point for the optics, 27 empty bands): 22 s on 4 vCPUs (Intel Xeon).", "Together these used 18 vCPU-minutes."]}}